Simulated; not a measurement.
{"series": "On oxides, a metal atom takes as many SCH₃ as its valence", "what_changes": "the surface", "about": "These values are gathered from the members' own records, and the series may have further members that aren't given here. A pair of members is compared in the methods that have both. The methods disagree on it if two put it in opposite orders, each by more than any stated margin, and it's otherwise too close to tell if one is within that margin. Signs are counted likewise. A percentage is null where the mean size is within the margin. Agreement between methods doesn't show that they're right.", "quantities": [{"quantity": "the energy to take up the last ligand from its acid, in eV", "methods_and_checks": ["A model of a step in thermal atomic layer etching. Materials and reagents are varied systematically, so this pair needn't be a known or workable etch. Each value is the energy of its equation's right side less the left, so a large positive one is a very unfavourable step. What isn't in square brackets is a gas. Each gas is the one written molecule, though some would condense or form dimers, as those of Al and Ga do strongly. Plane-wave PAW DFT, with no zero-point terms. Learned potentials proposed the structures, r²SCAN+rVV10 converged them, and any other method is a single point on those. RPBE has no dispersion term, so can put a state that dispersion binds, as it does a large adsorbed molecule, far too high. This sort missed our check against whether acetylacetone etches oxide powders continuously, a little or not at all, which tests only an order. Over 9 cases, the energy of an atom's whole removal from one flat face in r²SCAN+rVV10 put 7 of 20 like pairs (35%) in the measured order, where the mark was 75% and chance gives 50%. So these energies alone don't tell which oxides an acid etches. No other acid was tested. Split afterwards, 4 of 6 pairs of one valence were right, but only 3 of the other 14. The likely reason is that these energies lack the entropy of the gas that is used up, and so favour a metal that takes more ligands. With two or more ligands on the atom, one search alone can miss a far lower form. "], "members": [{"member": "amorphous SiO₂ with 1.4 free OH per nm²", "note": "No reliable value was found."}, {"member": "bare MgO(100)", "note": "[Mg with 1 SCH₃, 1 H] + CH₃SH → [Mg with 2 SCH₃, 2 H]. By a learned potential, the surface with 2 SCH₃ on its Mg atom and 2 H on its O atoms is metastable by about 0.6 eV.", "r²SCAN+rVV10": -0.21, "HSE06-D3(BJ)": -0.41, "rev-vdW-DF2": -0.07, "RPBE": 0.36, "ωB97M-V": -0.19}, {"member": "bare bixbyite In₂O₃(111)", "note": "No reliable value was found."}, {"member": "bare bixbyite Y₂O₃(111)", "note": "[Y with 2 SCH₃, 2 H] + CH₃SH → [Y with 3 SCH₃, 3 H]. With 2 SCH₃, 2 of the surface's own O have changed site. That state's energy includes this, on which the methods can differ much. With 3 SCH₃, 3 of the surface's own O have changed site. That state's energy includes this, on which the methods can differ much. By a learned potential, the surface with 2 SCH₃ on its Y atom and 2 H on its O atoms is metastable by about 1.1 eV.", "r²SCAN+rVV10": -1.88, "HSE06-D3(BJ)": -2.04, "rev-vdW-DF2": -1.56, "RPBE": -0.58, "ωB97M-V": -1.94}, {"member": "bare monoclinic HfO₂(-111)", "note": "[Hf with 3 SCH₃, 3 H] + CH₃SH → [Hf with 4 SCH₃, 4 H]. With 3 SCH₃, 2 of the surface's own O have changed site. That state's energy includes this, on which the methods can differ much. With 4 SCH₃, 1 of the surface's own O has changed site. That state's energy includes this, on which the methods can differ much. With 4 SCH₃, the Hf atom has moved 2.2 Å from its site, and is already partly removed. By a learned potential, the surface with 3 SCH₃ on its Hf atom and 3 H on its O atoms is metastable by about 1.3 eV.", "r²SCAN+rVV10": -0.62, "HSE06-D3(BJ)": -0.71, "rev-vdW-DF2": -0.67, "ωB97M-V": -0.57}, {"member": "bare monoclinic ZrO₂(-111)", "note": "[Zr with 3 SCH₃, 3 H] + CH₃SH → [Zr with 4 SCH₃, 4 H]. With 3 SCH₃, 2 of the surface's own O have changed site. That state's energy includes this, on which the methods can differ much. With 4 SCH₃, 1 of the surface's own O has changed site. That state's energy includes this, on which the methods can differ much. With 4 SCH₃, the Zr atom has moved 2.2 Å from its site, and is already partly removed. By a learned potential, the surface with 3 SCH₃ on its Zr atom and 3 H on its O atoms is metastable by about 0.8 eV.", "r²SCAN+rVV10": -0.59, "HSE06-D3(BJ)": -0.6, "rev-vdW-DF2": -0.58, "RPBE": -0.71, "ωB97M-V": -0.48}, {"member": "bare rutile SnO₂(110)", "note": "One of its states wasn't found as a sound minimum, though it may have one."}, {"member": "bare rutile TiO₂(110)", "note": "[Ti with 3 SCH₃, 3 H] + CH₃SH → [Ti with 4 SCH₃, 4 H]. With 3 SCH₃, the Ti atom has moved 5.3 Å from its site, and is already partly removed. With 4 SCH₃, the Ti atom has moved 5.4 Å from its site, and is already partly removed. By a learned potential, the surface with 3 SCH₃ on its Ti atom and 3 H on its O atoms is metastable by about 1.4 eV. Its own record lists a doubt.", "r²SCAN+rVV10": -0.18, "HSE06-D3(BJ)": -0.21, "rev-vdW-DF2": -0.11, "RPBE": 0.7}, {"member": "bare wurtzite ZnO(10-10)", "note": "[Zn with 1 SCH₃, 1 H] + CH₃SH → [Zn with 2 SCH₃, 2 H]. With 2 SCH₃, the Zn atom has moved 4.1 Å from its site, and is already partly removed.", "r²SCAN+rVV10": -1.82, "HSE06-D3(BJ)": -1.89, "rev-vdW-DF2": -1.68, "RPBE": -1.22, "ωB97M-V": -1.84}, {"member": "bare α-Al₂O₃(0001)", "note": "[Al with 2 SCH₃, 2 H] + CH₃SH → [Al with 3 SCH₃, 3 H]. With 2 SCH₃, the Al atom has moved 3.0 Å from its site. With 3 SCH₃, the Al atom has moved 5.6 Å from its site.", "r²SCAN+rVV10": -2.64, "HSE06-D3(BJ)": -2.8, "rev-vdW-DF2": -2.44, "RPBE": -1.7, "ωB97M-V": -2.63}, {"member": "bare β-Ga₂O₃(010)", "note": "[Ga with 2 SCH₃, 2 H] + CH₃SH → [Ga with 3 SCH₃, 3 H]. With 2 SCH₃, 1 of the surface's own O has changed site. That state's energy includes this, on which the methods can differ much. With 3 SCH₃, 1 of the surface's own O has changed site. That state's energy includes this, on which the methods can differ much. With 3 SCH₃, the Ga atom has moved 3.6 Å from its site, and is already partly removed. By a learned potential, the surface with 3 SCH₃ on its Ga atom and 3 H on its O atoms is metastable by about 0.3 eV. The whole face can rebuild to a lower form.", "r²SCAN+rVV10": -1.5, "HSE06-D3(BJ)": -1.51, "rev-vdW-DF2": -1.41, "RPBE": -1.14, "ωB97M-V": -1.34}]}, {"quantity": "the energy for the atom to leave with its ligands, in eV", "methods_and_checks": ["A model of a step in thermal atomic layer etching. Materials and reagents are varied systematically, so this pair needn't be a known or workable etch. Each value is the energy of its equation's right side less the left, so a large positive one is a very unfavourable step. What isn't in square brackets is a gas. Each gas is the one written molecule, though some would condense or form dimers, as those of Al and Ga do strongly. Plane-wave PAW DFT, with no zero-point terms. Learned potentials proposed the structures, r²SCAN+rVV10 converged them, and any other method is a single point on those. RPBE has no dispersion term, so can put a state that dispersion binds, as it does a large adsorbed molecule, far too high. This sort missed our check against whether acetylacetone etches oxide powders continuously, a little or not at all, which tests only an order. Over 9 cases, the energy of an atom's whole removal from one flat face in r²SCAN+rVV10 put 7 of 20 like pairs (35%) in the measured order, where the mark was 75% and chance gives 50%. So these energies alone don't tell which oxides an acid etches. No other acid was tested. Split afterwards, 4 of 6 pairs of one valence were right, but only 3 of the other 14. The likely reason is that these energies lack the entropy of the gas that is used up, and so favour a metal that takes more ligands. With two or more ligands on the atom, one search alone can miss a far lower form. "], "members": [{"member": "amorphous SiO₂ with 1.4 free OH per nm²", "note": "No reliable value was found."}, {"member": "bare MgO(100)", "note": "[Mg with 2 SCH₃, 2 H] → [vacancy, 2 H] + Mg(SCH₃)₂. By a learned potential, the surface with 2 SCH₃ on its Mg atom and 2 H on its O atoms is metastable by about 0.6 eV.", "r²SCAN+rVV10": 3.65, "HSE06-D3(BJ)": 4.16, "rev-vdW-DF2": 3.17, "RPBE": 1.97, "ωB97M-V": 3.53}, {"member": "bare bixbyite In₂O₃(111)", "note": "No reliable value was found."}, {"member": "bare bixbyite Y₂O₃(111)", "note": "[Y with 3 SCH₃, 3 H] → [vacancy, 3 H] + Y(SCH₃)₃. With 3 SCH₃, 3 of the surface's own O have changed site. That state's energy includes this, on which the methods can differ much. By a learned potential, the surface with 3 SCH₃ on its Y atom and 3 H on its O atoms is metastable by about 0.8 eV.", "r²SCAN+rVV10": 7.86, "HSE06-D3(BJ)": 8.22, "rev-vdW-DF2": 7.1, "RPBE": 4.47, "ωB97M-V": 8.21}, {"member": "bare monoclinic HfO₂(-111)", "note": "[Hf with 4 SCH₃, 4 H] → [vacancy, 4 H] + Hf(SCH₃)₄. With 4 SCH₃, 1 of the surface's own O has changed site. That state's energy includes this, on which the methods can differ much. With 4 SCH₃, the Hf atom has moved 2.2 Å from its site, and is already partly removed.", "r²SCAN+rVV10": 5.16, "HSE06-D3(BJ)": 5.63, "rev-vdW-DF2": 4.48, "RPBE": 1.71, "ωB97M-V": 5.5}, {"member": "bare monoclinic ZrO₂(-111)", "note": "[Zr with 4 SCH₃, 4 H] → [vacancy, 4 H] + Zr(SCH₃)₄. With 4 SCH₃, 1 of the surface's own O has changed site. That state's energy includes this, on which the methods can differ much. With 4 SCH₃, the Zr atom has moved 2.2 Å from its site, and is already partly removed. By a learned potential, the surface with 4 SCH₃ on its Zr atom and 4 H on its O atoms is metastable by about 0.5 eV.", "r²SCAN+rVV10": 5.02, "HSE06-D3(BJ)": 5.59, "rev-vdW-DF2": 4.43, "RPBE": 1.69, "ωB97M-V": 5.41}, {"member": "bare rutile SnO₂(110)", "note": "One of its states wasn't found as a sound minimum, though it may have one."}, {"member": "bare rutile TiO₂(110)", "note": "[Ti with 4 SCH₃, 4 H] → [vacancy, 4 H] + Ti(SCH₃)₄. With 4 SCH₃, the Ti atom has moved 5.4 Å from its site, and is already partly removed. By a learned potential, the surface with 4 SCH₃ on its Ti atom and 4 H on its O atoms is metastable by about 0.6 eV. Its own record lists a doubt.", "r²SCAN+rVV10": 3.07, "HSE06-D3(BJ)": 3.6, "rev-vdW-DF2": 2.73, "RPBE": 0.1}, {"member": "bare wurtzite ZnO(10-10)", "note": "[Zn with 2 SCH₃, 2 H] → [vacancy, 2 H] + Zn(SCH₃)₂. With 2 SCH₃, the Zn atom has moved 4.1 Å from its site, and is already partly removed.", "r²SCAN+rVV10": 3.65, "HSE06-D3(BJ)": 3.72, "rev-vdW-DF2": 3.14, "RPBE": 1.8, "ωB97M-V": 3.63}, {"member": "bare α-Al₂O₃(0001)", "note": "[Al with 3 SCH₃, 3 H] → [vacancy, 3 H] + Al(SCH₃)₃. With 3 SCH₃, the Al atom has moved 5.6 Å from its site.", "r²SCAN+rVV10": 6.59, "HSE06-D3(BJ)": 7.03, "rev-vdW-DF2": 6.15, "RPBE": 4.38, "ωB97M-V": 6.61}, {"member": "bare β-Ga₂O₃(010)", "note": "[Ga with 3 SCH₃, 3 H] → [vacancy, 3 H] + Ga(SCH₃)₃. With 3 SCH₃, 1 of the surface's own O has changed site. That state's energy includes this, on which the methods can differ much. With 3 SCH₃, the Ga atom has moved 3.6 Å from its site, and is already partly removed. Around the vacancy, 1 of the surface's own O has changed site. That state's energy includes this, on which the methods can differ much. By a learned potential, the surface with 3 SCH₃ on its Ga atom and 3 H on its O atoms is metastable by about 0.3 eV. The whole face can rebuild to a lower form.", "r²SCAN+rVV10": 4.39, "HSE06-D3(BJ)": 4.54, "rev-vdW-DF2": 3.76, "RPBE": 1.73, "ωB97M-V": 4.25}], "agreement": {"margin": 0.03, "all methods but RPBE": {"on_each_member's_sign": {"agree": 8, "disagree": 0}, "on_each_pair's_order": {"agree": 27, "disagree": 1}}, "all methods": {"on_each_member's_sign": {"agree": 8, "disagree": 0}, "on_each_pair's_order": {"agree": 18, "disagree": 8, "too_close_to_tell": 2}}, "HSE06-D3(BJ) against r²SCAN+rVV10": {"on_each_member's_sign": {"agree": 8, "disagree": 0}, "on_each_pair's_order": {"agree": 27, "disagree": 0, "too_close_to_tell": 1}, "mean_difference": 0.388, "mean_absolute_difference_as_percent_of_the_mean_size": 7.9, "mean_absolute_difference_in_changes_between_members_as_percent_of_their_mean_size": 11.0}, "rev-vdW-DF2 against r²SCAN+rVV10": {"on_each_member's_sign": {"agree": 8, "disagree": 0}, "on_each_pair's_order": {"agree": 27, "disagree": 0, "too_close_to_tell": 1}, "mean_difference": -0.554, "mean_absolute_difference_as_percent_of_the_mean_size": 11.2, "mean_absolute_difference_in_changes_between_members_as_percent_of_their_mean_size": 8.7}, "ωB97M-V against r²SCAN+rVV10": {"on_each_member's_sign": {"agree": 7, "disagree": 0}, "on_each_pair's_order": {"agree": 20, "disagree": 0, "too_close_to_tell": 1}, "mean_difference": 0.117, "mean_absolute_difference_as_percent_of_the_mean_size": 3.8, "mean_absolute_difference_in_changes_between_members_as_percent_of_their_mean_size": 15.0}, "RPBE against r²SCAN+rVV10": {"on_each_member's_sign": {"agree": 8, "disagree": 0}, "on_each_pair's_order": {"agree": 18, "disagree": 7, "too_close_to_tell": 3}, "mean_difference": -2.69, "mean_absolute_difference_as_percent_of_the_mean_size": 54.7, "mean_absolute_difference_in_changes_between_members_as_percent_of_their_mean_size": 44.5}}}, {"quantity": "the energy of the whole removal from this site, in eV", "methods_and_checks": ["A model of a step in thermal atomic layer etching. Materials and reagents are varied systematically, so this pair needn't be a known or workable etch. Each value is the energy of its equation's right side less the left, so a large positive one is a very unfavourable step. What isn't in square brackets is a gas. Each gas is the one written molecule, though some would condense or form dimers, as those of Al and Ga do strongly. Plane-wave PAW DFT, with no zero-point terms. Learned potentials proposed the structures, r²SCAN+rVV10 converged them, and any other method is a single point on those. RPBE has no dispersion term, so can put a state that dispersion binds, as it does a large adsorbed molecule, far too high. This sort missed our check against whether acetylacetone etches oxide powders continuously, a little or not at all, which tests only an order. Over 9 cases, the energy of an atom's whole removal from one flat face in r²SCAN+rVV10 put 7 of 20 like pairs (35%) in the measured order, where the mark was 75% and chance gives 50%. So these energies alone don't tell which oxides an acid etches. No other acid was tested. Split afterwards, 4 of 6 pairs of one valence were right, but only 3 of the other 14. The likely reason is that these energies lack the entropy of the gas that is used up, and so favour a metal that takes more ligands. With two or more ligands on the atom, one search alone can miss a far lower form. "], "members": [{"member": "amorphous SiO₂ with 1.4 free OH per nm²", "note": "[surface] + 4 CH₃SH → [vacancy, 4 H] + Si(SCH₃)₄. Around the vacancy, 1 proton lies under the surface, and no way there was calculated. So that state's energy isn't that of binding on top. Around the vacancy, 1 of the surface's own O has changed site. That state's energy includes this, on which the methods can differ much. By a learned potential, the surface without its Si atom and with 4 H in its place is metastable by about 1.1 eV. The reacting Si is in a strained three-membered ring, so it's probably more reactive than most of a silica surface. The whole face can rebuild to a lower form. Its own record lists a doubt.", "r²SCAN+rVV10": -1.26, "HSE06-D3(BJ)": -1.46, "rev-vdW-DF2": -1.13, "RPBE": -0.52, "ωB97M-V": -1.0}, {"member": "bare MgO(100)", "note": "[surface] + 2 CH₃SH → [vacancy, 2 H] + Mg(SCH₃)₂.", "r²SCAN+rVV10": 2.9, "HSE06-D3(BJ)": 3.01, "rev-vdW-DF2": 2.74, "RPBE": 2.5, "ωB97M-V": 2.91}, {"member": "bare bixbyite In₂O₃(111)", "note": "[surface] + 3 CH₃SH → [vacancy, 3 H] + In(SCH₃)₃.", "r²SCAN+rVV10": -0.44, "HSE06-D3(BJ)": -0.66, "rev-vdW-DF2": -0.53, "RPBE": -0.63, "ωB97M-V": -0.41}, {"member": "bare bixbyite Y₂O₃(111)", "note": "[surface] + 3 CH₃SH → [vacancy, 3 H] + Y(SCH₃)₃.", "r²SCAN+rVV10": 2.42, "HSE06-D3(BJ)": 2.37, "rev-vdW-DF2": 2.44, "RPBE": 2.01, "ωB97M-V": 2.67}, {"member": "bare monoclinic HfO₂(-111)", "note": "[surface] + 4 CH₃SH → [vacancy, 4 H] + Hf(SCH₃)₄.", "r²SCAN+rVV10": 1.13, "HSE06-D3(BJ)": 1.14, "rev-vdW-DF2": 1.14, "RPBE": 1.24, "ωB97M-V": 1.49}, {"member": "bare monoclinic ZrO₂(-111)", "note": "[surface] + 4 CH₃SH → [vacancy, 4 H] + Zr(SCH₃)₄.", "r²SCAN+rVV10": 1.09, "HSE06-D3(BJ)": 1.19, "rev-vdW-DF2": 1.14, "RPBE": 1.23, "ωB97M-V": 1.51}, {"member": "bare rutile SnO₂(110)", "note": "[surface] + 4 CH₃SH → [vacancy, 4 H] + Sn(SCH₃)₄. Its own record lists a doubt.", "r²SCAN+rVV10": -2.19, "HSE06-D3(BJ)": -2.33, "rev-vdW-DF2": -2.16, "RPBE": -1.89, "ωB97M-V": -2.18}, {"member": "bare rutile TiO₂(110)", "note": "[surface] + 4 CH₃SH → [vacancy, 4 H] + Ti(SCH₃)₄. Its own record lists a doubt.", "r²SCAN+rVV10": 0.55, "HSE06-D3(BJ)": 0.71, "rev-vdW-DF2": 0.64, "RPBE": 1.16, "ωB97M-V": 0.85}, {"member": "bare wurtzite ZnO(10-10)", "note": "[surface] + 2 CH₃SH → [vacancy, 2 H] + Zn(SCH₃)₂.", "r²SCAN+rVV10": -0.2, "HSE06-D3(BJ)": -0.26, "rev-vdW-DF2": -0.41, "RPBE": -0.74, "ωB97M-V": -0.24}, {"member": "bare α-Al₂O₃(0001)", "note": "[surface] + 3 CH₃SH → [vacancy, 3 H] + Al(SCH₃)₃.", "r²SCAN+rVV10": 0.25, "HSE06-D3(BJ)": 0.3, "rev-vdW-DF2": 0.3, "RPBE": 0.37, "ωB97M-V": 0.43}, {"member": "bare β-Ga₂O₃(010)", "note": "[surface] + 3 CH₃SH → [vacancy, 3 H] + Ga(SCH₃)₃. Around the vacancy, 1 of the surface's own O has changed site. That state's energy includes this, on which the methods can differ much. The whole face can rebuild to a lower form.", "r²SCAN+rVV10": -3.24, "HSE06-D3(BJ)": -3.34, "rev-vdW-DF2": -3.12, "RPBE": -3.17, "ωB97M-V": -3.13}], "agreement": {"margin": 0.03, "all methods but RPBE": {"on_each_member's_sign": {"agree": 11, "disagree": 0}, "on_each_pair's_order": {"agree": 54, "disagree": 1}}, "all methods": {"on_each_member's_sign": {"agree": 11, "disagree": 0}, "on_each_pair's_order": {"agree": 51, "disagree": 4}}, "HSE06-D3(BJ) against r²SCAN+rVV10": {"on_each_member's_sign": {"agree": 11, "disagree": 0}, "on_each_pair's_order": {"agree": 54, "disagree": 1}, "mean_difference": -0.0309, "mean_absolute_difference_as_percent_of_the_mean_size": 7.7, "mean_absolute_difference_in_changes_between_members_as_percent_of_their_mean_size": 7.0}, "rev-vdW-DF2 against r²SCAN+rVV10": {"on_each_member's_sign": {"agree": 11, "disagree": 0}, "on_each_pair's_order": {"agree": 54, "disagree": 0, "too_close_to_tell": 1}, "mean_difference": 0.00364, "mean_absolute_difference_as_percent_of_the_mean_size": 6.1, "mean_absolute_difference_in_changes_between_members_as_percent_of_their_mean_size": 5.8}, "ωB97M-V against r²SCAN+rVV10": {"on_each_member's_sign": {"agree": 11, "disagree": 0}, "on_each_pair's_order": {"agree": 54, "disagree": 0, "too_close_to_tell": 1}, "mean_difference": 0.172, "mean_absolute_difference_as_percent_of_the_mean_size": 12.6, "mean_absolute_difference_in_changes_between_members_as_percent_of_their_mean_size": 8.6}, "RPBE against r²SCAN+rVV10": {"on_each_member's_sign": {"agree": 11, "disagree": 0}, "on_each_pair's_order": {"agree": 51, "disagree": 3, "too_close_to_tell": 1}, "mean_difference": 0.05, "mean_absolute_difference_as_percent_of_the_mean_size": 23.2, "mean_absolute_difference_in_changes_between_members_as_percent_of_their_mean_size": 22.1}}}, {"quantity": "the energy of the whole removal from the bulk crystal, in eV", "methods_and_checks": ["A model of a step in thermal atomic layer etching. Materials and reagents are varied systematically, so this pair needn't be a known or workable etch. Each value is the energy of its equation's right side less the left, so a large positive one is a very unfavourable step. What isn't in square brackets is a gas. Each gas is the one written molecule, though some would condense or form dimers, as those of Al and Ga do strongly. Plane-wave PAW DFT, with no zero-point terms. Learned potentials proposed the structures, r²SCAN+rVV10 converged them, and any other method is a single point on those. RPBE has no dispersion term, so can put a state that dispersion binds, as it does a large adsorbed molecule, far too high. This sort missed our check against whether acetylacetone etches oxide powders continuously, a little or not at all, which tests only an order. Over 9 cases, the energy of an atom's whole removal from one flat face in r²SCAN+rVV10 put 7 of 20 like pairs (35%) in the measured order, where the mark was 75% and chance gives 50%. So these energies alone don't tell which oxides an acid etches. No other acid was tested. Split afterwards, 4 of 6 pairs of one valence were right, but only 3 of the other 14. The likely reason is that these energies lack the entropy of the gas that is used up, and so favour a metal that takes more ligands. With two or more ligands on the atom, one search alone can miss a far lower form. "], "members": [{"member": "bare MgO(100)", "note": "[Mg's share of the crystal] + 2 CH₃SH → Mg(SCH₃)₂ + H₂O. It doesn't depend on the face.", "r²SCAN+rVV10": 3.35, "HSE06-D3(BJ)": 3.37, "rev-vdW-DF2": 3.0, "RPBE": 2.29, "ωB97M-V": 3.3}, {"member": "bare bixbyite In₂O₃(111)", "note": "[In's share of the crystal] + 3 CH₃SH → In(SCH₃)₃ + 1.5 H₂O. It doesn't depend on the face.", "r²SCAN+rVV10": 0.8, "HSE06-D3(BJ)": 0.48, "rev-vdW-DF2": 0.39, "RPBE": -0.32, "ωB97M-V": 0.77}, {"member": "bare bixbyite Y₂O₃(111)", "note": "[Y's share of the crystal] + 3 CH₃SH → Y(SCH₃)₃ + 1.5 H₂O. It doesn't depend on the face.", "r²SCAN+rVV10": 3.83, "HSE06-D3(BJ)": 3.77, "rev-vdW-DF2": 3.69, "RPBE": 2.89, "ωB97M-V": 4.05}, {"member": "bare monoclinic HfO₂(-111)", "note": "[Hf's share of the crystal] + 4 CH₃SH → Hf(SCH₃)₄ + 2 H₂O. It doesn't depend on the face.", "r²SCAN+rVV10": 3.64, "HSE06-D3(BJ)": 3.5, "rev-vdW-DF2": 3.31, "RPBE": 2.56, "ωB97M-V": 3.94}, {"member": "bare monoclinic ZrO₂(-111)", "note": "[Zr's share of the crystal] + 4 CH₃SH → Zr(SCH₃)₄ + 2 H₂O. It doesn't depend on the face.", "r²SCAN+rVV10": 3.42, "HSE06-D3(BJ)": 3.4, "rev-vdW-DF2": 3.18, "RPBE": 2.46, "ωB97M-V": 3.83}, {"member": "bare rutile SnO₂(110)", "note": "[Sn's share of the crystal] + 4 CH₃SH → Sn(SCH₃)₄ + 2 H₂O. It doesn't depend on the face. Its own record lists a doubt.", "r²SCAN+rVV10": 0.31, "HSE06-D3(BJ)": -0.06, "rev-vdW-DF2": -0.13, "RPBE": -0.72, "ωB97M-V": 0.34}, {"member": "bare rutile TiO₂(110)", "note": "[Ti's share of the crystal] + 4 CH₃SH → Ti(SCH₃)₄ + 2 H₂O. It doesn't depend on the face. Its own record lists a doubt.", "r²SCAN+rVV10": 2.43, "HSE06-D3(BJ)": 2.42, "rev-vdW-DF2": 2.15, "RPBE": 1.58, "ωB97M-V": 2.75}, {"member": "bare wurtzite ZnO(10-10)", "note": "[Zn's share of the crystal] + 2 CH₃SH → Zn(SCH₃)₂ + H₂O. It doesn't depend on the face.", "r²SCAN+rVV10": 1.04, "HSE06-D3(BJ)": 0.9, "rev-vdW-DF2": 0.69, "RPBE": 0.01, "ωB97M-V": 1.02}, {"member": "bare α-Al₂O₃(0001)", "note": "[Al's share of the crystal] + 3 CH₃SH → Al(SCH₃)₃ + 1.5 H₂O. It doesn't depend on the face.", "r²SCAN+rVV10": 3.17, "HSE06-D3(BJ)": 3.07, "rev-vdW-DF2": 2.87, "RPBE": 2.07, "ωB97M-V": 3.27}, {"member": "bare β-Ga₂O₃(010)", "note": "[Ga's share of the crystal] + 3 CH₃SH → Ga(SCH₃)₃ + 1.5 H₂O. It doesn't depend on the face.", "r²SCAN+rVV10": 0.74, "HSE06-D3(BJ)": 0.54, "rev-vdW-DF2": 0.4, "RPBE": -0.24, "ωB97M-V": 0.8}], "agreement": {"margin": 0.03, "all methods but RPBE": {"on_each_member's_sign": {"agree": 9, "disagree": 1}, "on_each_pair's_order": {"agree": 42, "disagree": 1, "too_close_to_tell": 2}}, "all methods": {"on_each_member's_sign": {"agree": 6, "disagree": 3, "too_close_to_tell": 1}, "on_each_pair's_order": {"agree": 42, "disagree": 1, "too_close_to_tell": 2}}, "HSE06-D3(BJ) against r²SCAN+rVV10": {"on_each_member's_sign": {"agree": 9, "disagree": 1}, "on_each_pair's_order": {"agree": 43, "disagree": 1, "too_close_to_tell": 1}, "mean_difference": -0.134, "mean_absolute_difference_as_percent_of_the_mean_size": 6.1, "mean_absolute_difference_in_changes_between_members_as_percent_of_their_mean_size": 9.4}, "rev-vdW-DF2 against r²SCAN+rVV10": {"on_each_member's_sign": {"agree": 9, "disagree": 1}, "on_each_pair's_order": {"agree": 44, "disagree": 0, "too_close_to_tell": 1}, "mean_difference": -0.318, "mean_absolute_difference_as_percent_of_the_mean_size": 14.0, "mean_absolute_difference_in_changes_between_members_as_percent_of_their_mean_size": 6.0}, "ωB97M-V against r²SCAN+rVV10": {"on_each_member's_sign": {"agree": 10, "disagree": 0}, "on_each_pair's_order": {"agree": 43, "disagree": 0, "too_close_to_tell": 2}, "mean_difference": 0.134, "mean_absolute_difference_as_percent_of_the_mean_size": 6.8, "mean_absolute_difference_in_changes_between_members_as_percent_of_their_mean_size": 12.1}, "RPBE against r²SCAN+rVV10": {"on_each_member's_sign": {"agree": 6, "disagree": 3, "too_close_to_tell": 1}, "on_each_pair's_order": {"agree": 44, "disagree": 1}, "mean_difference": -1.02, "mean_absolute_difference_as_percent_of_the_mean_size": 44.7, "mean_absolute_difference_in_changes_between_members_as_percent_of_their_mean_size": 6.0}}}]}